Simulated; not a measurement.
{"formula": "C17H16INO2", "space_group": "P2_1", "property": "refractive index and optical absorption", "method": {"name": "r²SCAN+rVV10 by independent particles, moved to HSE06's gap, without excitons, local fields, phonons or spin–orbit coupling", "program": "dft", "known_error": "In our tests on three crystals of molecules or rare-gas atoms the refractive index was 6 to 9% too high, partly because their relaxed cells are denser than the measured ones."}, "notes": ["If p, d or f levels of I form a band edge, spin–orbit coupling mixes them, which can brighten a weak or forbidden transition, though not one that parity forbids.", "The onsets rest on HSE06's gap, which is too narrow in such crystals, and leave out excitons, which lower a real edge and so take back much of that error, or reverse it. In our two tests, that gap lay 0.3 and 0.4 eV above the measured edge of absorption.", "Coordinates of k are in the reciprocal axes of the conventional cell.", "The remaining notes are on the crystal's structure and ground state.", "In a crystal of molecules, the gap in r²SCAN+rVV10 was typically 35 to 45% narrower than by G₀W₀ in our tests."], "values": {"refractive_index_at_long_wavelengths": 1.8, "electronic_permittivity": 3.23, "refractive_index_at_589_nm": 1.85, "refractive_index_at_589_nm_by_polarisation": {"at 14° from a": 1.82, "along b": 1.83, "at 26° from c": 1.91}, "birefringence_at_long_wavelengths": 0.091, "birefringence_at_589_nm": 0.095, "abbe_number": 19, "onset_of_direct_absorption_at_1_per_μm_eV": 3.93, "onset_above_band_gap_eV": 0.15, "onset_of_direct_absorption_at_10_per_μm_eV": 4.39, "direct_absorption_at_589_nm_per_μm": 0, "efficiency_of_an_ideal_solar_cell_0.5_μm_thick_by_direct_absorption_percent": 0.1}, "structure": {"cell": {"a": 8.594, "b": 5.096, "c": 17.852, "beta": 102.1}, "sites": [["C", "2a", 0.0078, 0, 0.3473], ["C", "2a", 0.0091, 0.3715, 0.1692], ["C", "2a", 0.0671, 0.6459, 0.8252], ["C", "2a", 0.1155, 0.4189, 0.1165], ["C", "2a", 0.1233, 0.2489, 0.0556], ["C", "2a", 0.1734, 0.5964, 0.7706], ["C", "2a", 0.1775, 0.0289, 0.5115], ["C", "2a", 0.1872, 0.8228, 0.4612], ["C", "2a", 0.2164, 0.6376, 0.1275], ["C", "2a", 0.2316, 0.2913, 0.0092], ["C", "2a", 0.2841, 0.0428, 0.5815], ["C", "2a", 0.3286, 0.4711, 0.8097], ["C", "2a", 0.3018, 0.6277, 0.4827], ["C", "2a", 0.325, 0.6797, 0.081], ["C", "2a", 0.3339, 0.5065, 0.022], ["C", "2a", 0.401, 0.852, 0.601], ["C", "2a", 0.4099, 0.6425, 0.5523], ["H", "2a", -0.0034, 0.5311, 0.2081], ["H", "2a", 0.0533, 0.4802, 0.8617], ["H", "2a", 0.0433, 0.0828, 0.0439], ["H", "2a", 0.0589, 0.6131, 0.3691], ["H", "2a", 0.0872, 0.1781, 0.4959], ["H", "2a", 0.1927, 0.7751, 0.74], ["H", "2a", 0.2106, 0.7748, 0.1734], ["H", "2a", 0.2355, 0.1552, 0.9629], ["H", "2a", 0.2753, 0.2026, 0.6203], ["H", "2a", 0.3063, 0.2956, 0.8411], ["H", "2a", 0.3063, 0.4641, 0.4445], ["H", "2a", 0.3996, 0.4159, 0.7682], ["H", "2a", 0.3969, 0.6115, 0.8498], ["H", "2a", 0.4015, 0.8502, 0.0908], ["H", "2a", 0.4185, 0.541, 0.9857], ["H", "2a", 0.5002, 0.4921, 0.5674], ["O", "2a", 0.0302, 0.2329, 0.3608], ["O", "2a", 0.0967, 0.4033, 0.7138], ["N", "2a", 0.0809, 0.7978, 0.3903], ["I", "2a", 0.4294, 0.3924, 0.296]], "relaxed_in": "r²SCAN+rVV10", "starting_structure": "a measured one from the Crystallography Open Database"}, "ground_state": {"method": "r²SCAN+rVV10", "program": "dft", "energy_above_hull_meV_per_atom": 209, "magnetic_order": "none"}, "notes_on_the_results": {"notes": ["Every transition is moved up by 0.76 eV, which makes the least direct gap 3.93 eV, as in HSE06. The band gap in HSE06 is 3.78 eV, and without phonons nothing is absorbed between the two.", "The transition across r²SCAN+rVV10's least direct gap, at a point near k = (0, 0.33, 0.33), is weak: its Kane energy 2|p|²/m is 0.07 eV, as a mean over polarisations. That is summed over the 2 transitions within about 0.03 eV of the lowest. The first transition at that point whose mean Kane energy is 1 eV or more lies 0.54 eV higher.", "The polarisations' onsets lie close together: their spread, from where one reaches 1 per μm to where all do, is 0.01 eV.", "Up to 11 eV, the mean ε₂, smoothed by 0.1 eV, has peaks of 4.1 at 5.0 eV, 3.3 at 6.0 eV and 2.2 at 7.9 eV.", "The remaining notes are on the crystal's structure and ground state.", "Its volume ends 6% smaller than in the measured structure from which it began. The calculation leaves out thermal and zero-point expansion."]}, "run_times": {"this_property": ["HSE06 single point with band energies (74 atoms, 8 k-points, bands at 6 k-points): 56 s on 32 vCPUs (Intel Xeon).", "r²SCAN+rVV10 single point with independent-particle optics (74 atoms, 24 k-points, 12-point k-mesh for the optics, 300 bands, k·p interpolation between the k-points): 42 s on 16 vCPUs (AMD EPYC).", "r²SCAN+rVV10 single point with independent-particle optics (74 atoms, 24 k-points, 1 k-point for the optics, 105 empty bands): 34 s on 16 vCPUs (AMD EPYC).", "Together these used 50 vCPU-minutes."]}}